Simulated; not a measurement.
{"formula": "KBi3O4Cl2", "space_group": "Amm2", "property": "effective masses", "method": {"name": "r²SCAN without spin–orbit coupling or phonons, as the bare bands' conductivity masses, averaged over each edge's carriers at 300 K", "program": "The DFT code and BoltzTraP2 26.3.1"}, "notes": ["A carrier's mass is the harmonic mean over directions.", "The distance to the next band is the least at one k-point, among the states within 0.1 eV of the edge.", "Spin–orbit coupling on its heavy atoms can change the masses markedly.", "Coordinates of k are in the reciprocal axes of the conventional cell.", "The remaining notes are on the crystal's structure and ground state.", "With spin–orbit coupling a gap in r²SCAN is usually too narrow, so it needn't be nearer the real one than the gap without."], "caution": "Some of these results are doubtful; see the notes after them.", "structure": {"cell": {"a": 5.561, "b": 5.552, "c": 12.744}, "sites": [["K", "2a", 0, 0, 0], ["Bi", "2a", 0, 0, 0.2806], ["Bi", "2b", 0.5, 0, 0.4537], ["Bi", "2b", 0.5, 0, 0.7787], ["O", "8f", 0.2607, 0.2393, 0.3641], ["Cl", "2a", 0, 0, 0.633], ["Cl", "2b", 0.5, 0, 0.1209]], "relaxed_in": "r²SCAN", "starting_structure": "a calculated one, made by putting other elements into a structure from the Materials Project or the Crystallography Open Database and relaxing it with the learned potential PET-OMat"}, "values": {"electron_mass_mₑ": 0.6, "electron_masses_by_direction_mₑ": {"along a": 0.4, "along b": 0.41, "along c": 21}, "electron_density_of_states_mass_mₑ": 1.2, "effective_density_of_conduction_states_at_300_K_per_cm3": 3.3e+19, "conduction_bottom_at": "Γ", "distance_to_the_next_conduction_band_eV": 0.92, "hole_mass_mₑ": 3.2, "hole_masses_by_direction_mₑ": {"along b": 1.7, "along c": 5.1, "along a": 7.1}, "hole_density_of_states_mass_mₑ": 8.2, "effective_density_of_valence_states_at_300_K_per_cm3": 5.9e+20, "valence_top_at": "near k = (0.37, 0.34, 1)", "distance_to_the_next_valence_band_eV": 0.03}, "ground_state": {"method": "r²SCAN", "program": "dft", "energy_above_hull_meV_per_atom": 9, "magnetic_order": "none"}, "notes_on_the_results": {"notes": ["With spin–orbit coupling the conduction bottom is at a point near k = (0.08, 0, 1), so the electrons' masses may differ from these.", "The remaining notes are on the crystal's structure and ground state.", "The crystal lies 9 meV per atom above another structure of this formula, one built by analogy with a form of LiBi₃O₄Cl₂, in space group Cmcm.", "Without spin–orbit coupling, a wide gap in r²SCAN of an oxide of Bi is typically within about 10% of the measured edge of absorption."], "on_the_method": {"known_error": "We have no test on bands as narrow as its holes', whose masses depend strongly on the functional, and whose real carriers often hop as small polarons."}}, "run_times": {"this_property": ["r²SCAN single point with band energies, 2 runs (10 atoms, 48 k-points): 16 s (bands at 1 k-point) and 28 s (bands at 62 k-points) on 4 vCPUs (Intel Xeon).", "r²SCAN single point with band energies, 5 runs (10 atoms, 48 k-points): from 10 s (bands at 154 k-points) to 23 s (bands at 320 k-points) on 16 vCPUs, summing to 91 s.", "BoltzTraP2, band interpolation and Boltzmann transport (10 atoms, 4 bands, 720 irreducible k-points): 20 s on 4 vCPUs (AMD EPYC).", "Together these used 29 vCPU-minutes."]}}